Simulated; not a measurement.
{"material": "amorphous Al₅₂Si₄₈ oxynitride with 24% N", "family": "silicate glasses and oxynitrides", "design": {"base": "Si", "second": "Al", "second_percent": 52, "third": null, "third_percent": 0, "fourth": null, "fourth_percent": 0, "nitrogen": 24}, "nominal_atomic_percent": {"Al": 20.36, "N": 14.6, "O": 46.24, "Si": 18.8}, "method": "One cell of this glass, which learned potentials quenched from the melt and DFT then relaxed. One cell's values scatter about the glass's. Springs kept the hot anions from pairing. So fast a quench leaves more disorder than a real glass has, and the composition may really crystallise or unmix. VASP then calculated the cells in r²SCAN+rVV10 at one k-point, without spin. A cell counts as relaxed if no force is over 0.15 eV/Å. A learned potential proposes how the ions follow a strain or a field, and directions in which it slides are pinned. That can leave one cell's modulus a fifth too high. The moduli are Voigt's averages, an upper bound. Neighbours are counted within 1.32 times the cation's usual distance to its three nearest anions, and their means are over the cations. The mean bond length averages each kind of bond's median. The formation energy is from the elements' crystals and molecules, whose runs had their own cutoff and k-meshes, with no correction. The electrons' responses are plain r²SCAN's. The spectrum is of independent electrons on a finer mesh, with the empty bands raised by HSE06's shift. Tauc's line is fitted where α is 30,000 to 200,000 per cm, and no gap is given where it ends well below the cells' lowest transitions. The index is at 633 nm, from ε∞ in a finite field, with that spectrum's dispersion.", "check_against_measurements": {"summary": "Against measurements on dense films and bulk glasses of oxides and oxynitrides, this method's mean error, and its root-mean-square error in a change, were: density 1% low and 5% (45 cases); Young's modulus 18% low and 21% (29 cases); index 1% high and 3% (34 cases); dielectric constant κ 3% low and 37% (76 cases); Tauc gap 13% low and 23% (31 cases, and 1 with no value). Over amorphous materials of all sorts, they were 1% high and 2% for 50 bond lengths, and 1% high and 13% for 53 coordination numbers. No formation energy or thermal conductivity was compared.", "properties": {"density": {"bar": "met", "least_change_taken_as_resolved": "12%"}, "Young's modulus": {"bar": "missed, with an error in a change of 21% (23% among films), against a bar of 11% and 64% for predicting no change", "least_change_taken_as_resolved": "26%"}, "refractive index": {"bar": "missed, with an error in a change of 4.1% among films, against a bar of 3.5% and 19% for predicting no change", "least_change_taken_as_resolved": "7%"}, "dielectric constant κ": {"bar": "missed, with an error in a change of 37% (45% among films), against a bar of 15% and 90% for predicting no change", "least_change_taken_as_resolved": "45%"}, "Tauc gap": {"bar": "missed, with an error in a change of 23%, against a bar of 9% and 39% for predicting no change", "least_change_taken_as_resolved": "26%"}, "mean bond length": {"bar": "missed, with an error in a change of 2.7% among films, against a bar of 2% and 22% for predicting no change", "least_change_taken_as_resolved": "4%"}, "mean coordination number": {"bar": "missed, with an error in a change of 13% (15% among films), against a bar of 10% and 69% for predicting no change", "least_change_taken_as_resolved": "17%"}}}, "atoms_in_the_cell": {"Al": 20, "N": 14, "O": 47, "Si": 19}, "density_g_per_cm3": 2.87, "youngs_modulus_gpa": 133.108, "mean_coordination": 4.179, "mean_bond_length_angstrom": 1.752, "formation_energy_ev_per_atom": -2.587, "static_dielectric_constant": 7.854, "refractive_index": 1.695, "tauc_gap_ev": 5.694, "bulk_modulus_gpa": 107.3, "shear_modulus_gpa": 51.463, "electronic_dielectric_constant": 2.825, "hse06_gap_between_levels_at_gamma_ev": 4.607, "failures": [], "structure_from_the_learned_potential": {"cubic_cell_side_angstrom": 10.56, "positions_angstrom": {"Al": [[3.385, 4.876, 2.108], [1.536, 3.038, 0.571], [5.997, 3.09, 2.712], [9.043, 9.521, 9.998], [5.661, 0.588, 7.868], [10.54, 5.597, 1.941], [9.501, 4.02, 9.562], [7.609, 9.579, 6.62], [3.848, 1.742, 3.522], [9.942, 8.602, 7.64], [3.931, 1.222, 9.575], [7.706, 5.144, 3.516], [7.007, 4.649, 8.676], [7.437, 6.593, 5.976], [8.503, 2.921, 6.783], [0.753, 8.739, 2.036], [6.641, 1.659, 5.231], [0.756, 7.223, 9.964], [7.215, 1.739, 10.423], [5.792, 4.131, 6.01]], "N": [[8.842, 9.806, 5.328], [0.754, 8.897, 6.504], [5.72, 1.303, 3.707], [10.446, 9.188, 3.568], [3.845, 6.343, 3.087], [9.272, 1.044, 2.934], [2.934, 4.862, 8.636], [3.021, 2.769, 9.925], [8.787, 4.434, 7.841], [7.508, 9.554, 2.685], [2.589, 8.885, 2.076], [0.001, 3.198, 4.958], [1.827, 2.601, 7.145], [8.438, 6.51, 2.151]], "O": [[9.811, 1.907, 7.299], [10.377, 9.865, 0.973], [0.627, 3.451, 9.522], [6.429, 3.886, 4.339], [6.519, 5.414, 6.939], [2.994, 1.01, 2.219], [7.388, 5.729, 10.022], [6.471, 0.316, 6.36], [9.468, 4.728, 0.664], [6.511, 8.109, 6.494], [0.635, 0.708, 5.361], [10.51, 5.961, 8.977], [2.213, 8.032, 4.577], [3.732, 8.873, 6.569], [8.559, 9.648, 8.128], [0.514, 7.138, 1.158], [6.056, 7.403, 1.847], [0.302, 5.412, 6.361], [4.047, 1.302, 7.693], [2.354, 6.767, 6.909], [2.393, 7.353, 9.504], [8.322, 2.124, 5.092], [10.412, 8.573, 9.318], [8.671, 0.683, 0.075], [4.194, 3.583, 6.193], [8.674, 5.451, 5.056], [6.642, 1.697, 1.532], [3.214, 10.481, 10.405], [4.735, 8.486, 3.862], [0.342, 1.945, 1.057], [1.647, 4.477, 1.589], [4.2, 4.987, 0.578], [6.553, 6.482, 4.295], [5.542, 9.498, 8.352], [6.694, 2.741, 6.76], [0.368, 5.67, 3.644], [6.841, 4.483, 1.868], [4.198, 3.368, 2.78], [5.075, 10.108, 1.621], [5.79, 1.231, 9.514], [8.959, 7.119, 7.1], [5.454, 3.932, 9.029], [3.222, 1.456, 5.099], [7.952, 8.484, 0.253], [4.632, 6.974, 8.149], [7.942, 3.131, 9.737], [8.927, 3.809, 3.087]], "Si": [[6.269, 0.25, 2.439], [4.083, 4.23, 9.764], [9.377, 2.487, 3.871], [3.237, 7.958, 3.339], [10.312, 4.931, 4.903], [8.904, 9.975, 3.599], [5.385, 7.087, 3.288], [2.275, 8.19, 6.173], [9.845, 0.813, 1.321], [7.904, 5.382, 0.932], [3.065, 6.51, 8.33], [9.802, 5.745, 7.534], [1.987, 3.467, 8.595], [3.431, 10.211, 1.423], [3.363, 2.245, 6.466], [0.046, 9.733, 5.203], [0.458, 2.068, 6.226], [7.564, 8.01, 1.725], [5.056, 8.334, 7.384]]}}, "structure_relaxed_by_dft": {"cubic_cell_side_angstrom": 10.535, "positions_angstrom": {"Al": [[3.456, 4.924, 2.119], [1.978, 2.578, 1.003], [6.057, 3.13, 2.702], [8.973, 9.502, 9.971], [5.695, 0.613, 7.822], [0.27, 5.363, 1.878], [9.513, 4.042, 9.555], [7.573, 9.539, 6.596], [3.859, 1.821, 3.496], [9.879, 8.561, 7.649], [3.956, 1.206, 9.483], [7.698, 5.202, 3.485], [7.015, 4.65, 8.664], [7.413, 6.585, 5.967], [8.49, 2.859, 6.792], [0.695, 8.649, 2.041], [6.613, 1.655, 5.217], [0.734, 7.168, 9.929], [7.22, 1.768, 10.391], [5.792, 4.124, 6.001]], "N": [[8.803, 9.769, 5.314], [0.722, 8.84, 6.525], [5.686, 1.344, 3.691], [10.378, 9.118, 3.564], [3.792, 6.414, 3.101], [9.259, 1.04, 2.91], [2.914, 4.804, 8.629], [3.062, 2.728, 9.958], [8.757, 4.393, 7.791], [7.439, 9.576, 2.669], [2.531, 8.989, 2.113], [0.007, 3.166, 4.954], [1.834, 2.552, 7.149], [8.321, 6.603, 2.133]], "O": [[9.775, 1.812, 7.263], [10.293, 9.779, 0.984], [0.547, 3.364, 9.406], [6.444, 3.906, 4.334], [6.511, 5.398, 6.93], [2.918, 1.259, 2.048], [7.479, 5.741, 9.973], [6.439, 0.288, 6.3], [9.514, 4.743, 0.713], [6.471, 8.086, 6.498], [0.644, 0.664, 5.326], [10.46, 5.913, 8.952], [2.169, 8.099, 4.576], [3.694, 8.857, 6.589], [8.502, 9.627, 8.115], [0.621, 7.014, 1.166], [5.919, 7.488, 1.836], [0.299, 5.405, 6.325], [4.079, 1.318, 7.633], [2.391, 6.692, 6.821], [2.347, 7.335, 9.403], [8.289, 2.1, 5.077], [10.328, 8.512, 9.333], [8.662, 0.701, 0.061], [4.191, 3.575, 6.119], [8.671, 5.498, 5.008], [6.632, 1.733, 1.518], [3.145, 10.484, 10.327], [4.705, 8.554, 3.891], [0.427, 1.862, 1.008], [1.785, 4.259, 1.682], [4.203, 5.036, 0.567], [6.513, 6.509, 4.287], [5.495, 9.509, 8.342], [6.664, 2.704, 6.761], [0.405, 5.598, 3.593], [6.863, 4.516, 1.851], [4.25, 3.415, 2.753], [4.97, 10.22, 1.637], [5.805, 1.234, 9.48], [8.913, 7.088, 7.094], [5.463, 3.943, 9.034], [3.182, 1.481, 5.03], [7.791, 8.545, 0.216], [4.618, 6.939, 8.141], [7.942, 3.164, 9.734], [8.898, 3.805, 3.099]], "Si": [[6.235, 0.301, 2.429], [4.074, 4.219, 9.755], [9.352, 2.473, 3.866], [3.208, 8.035, 3.359], [10.291, 4.906, 4.871], [8.858, 9.945, 3.589], [5.34, 7.142, 3.307], [2.245, 8.161, 6.184], [9.839, 0.797, 1.3], [7.954, 5.436, 0.936], [3.05, 6.443, 8.274], [9.764, 5.698, 7.495], [1.936, 3.403, 8.655], [3.354, 10.25, 1.367], [3.341, 2.252, 6.425], [0.034, 9.665, 5.197], [0.47, 2.019, 6.221], [7.447, 8.037, 1.69], [5.025, 8.316, 7.394]]}}, "run_times": ["melt and quench on the learned potential PET-MAD-S 1.6 (with VASP's single points, to correct its pressure), 6 runs (100 to 102 atoms): 5,727 to 10,890 s each on 4 vCPUs (AMD EPYC).", "r²SCAN+rVV10 relaxation in VASP, 6 runs (100 to 102 atoms): 216 to 560 s each on 16 vCPUs (AMD EPYC, Intel Xeon).", "r²SCAN response to a field in VASP, 4 runs (100 to 102 atoms): 607 to 1,729 s each on 16 vCPUs (AMD EPYC, Intel Xeon).", "r²SCAN+rVV10 force constants in VASP, 4 runs (100 to 102 atoms): 378 to 461 s each on 16 vCPUs (AMD EPYC, Intel Xeon).", "r²SCAN+rVV10 elastic constants in VASP, 6 runs (100 to 102 atoms): 604 to 854 s each on 16 vCPUs (AMD EPYC, Intel Xeon).", "HSE06 levels in VASP, 4 runs (100 to 102 atoms): 104 to 137 s each on 16 vCPUs (AMD EPYC, Intel Xeon).", "r²SCAN optical spectrum in VASP, 4 runs (100 to 102 atoms): 315 to 532 s each on 16 vCPUs (AMD EPYC, Intel Xeon)."]}